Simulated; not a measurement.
{"formula": "NiPS3", "space_group": "C2/m", "property": "relaxed structure and ground state", "method": {"name": "r²SCAN+D4", "program": "dft", "in_general": "The crystal is relaxed with density functional theory in a plane-wave PAW code, using r²SCAN+D4, with spin. That is r²SCAN, a meta-GGA functional, with the D4 correction for dispersion forces. DFT starts from a learned potential's guess (PET-MAD or PET-OMat) where that lies near the starting structure, and from the starting structure too where the guess goes far. A few collinear magnetic orders are tried wherever a moment survives, and the relaxation keeps the starting symmetry unless such an order lowers it. All this is at 0 K, for perfectly ordered crystals, without zero-point energy, spin–orbit coupling or a Hubbard U. D4 adds an attraction between pairs of atoms, whose strength goes by their elements, their numbers of neighbours and their estimated charges, and a term for triples. For many elements the pairs' strength can change abruptly with the number of neighbours, which put steps of up to 40 meV per atom in the energies of their measured crystals as we scaled the cells. Such steps turned up with Be, Na, Mg, K, Ca, Cr, Mn, Fe, Co, Ni, Rb, Sr, Tc, Ru, Pd, In, Sn, Cs, Ba, Eu, Re, Os, Tl and Pb, though seldom with some of them. Smaller ones, of up to about 7 meV per atom, also turned up with some of the other elements, most often Mo and W."}, "notes": ["The dispersion term of r²SCAN+D4 can change abruptly with an atom's number of neighbours. As we scaled measured crystals' cells, this put steps of up to 12 meV per atom in the energies of some with Ni. We didn't check this crystal or its elements' references for such a step. One could make its cell and energy wrong."], "values": {"volume_Å3_per_atom": 18.57, "density_g_per_cm3": 3.32, "formation_energy_eV_per_atom": -0.431, "band_gap_eV": 1.55, "least_direct_gap_eV": 1.64, "magnetic_order": "antiferromagnetic", "net_spin_moment_μB_per_formula_unit": 0.0, "largest_atomic_spin_moment_μB": 1.39}, "structure": {"cell": {"a": 5.806, "b": 10.052, "c": 6.649, "beta": 106.85}, "sites": [["Ni", "4g", 0, 0.1666, 0], ["P", "4i", 0.4425, 0, 0.8302], ["S", "4i", 0.2386, 0, 0.2401], ["S", "8j", 0.2512, 0.3289, 0.2394]], "relaxed_in": "r²SCAN+D4", "starting_structure": "a calculated one from the Materials Project", "before_relaxation": {"space_group": "C2/m", "cell": {"a": 5.82, "b": 10.084, "c": 6.896, "beta": 106.22}, "sites": [["Ni", "4g", 0, 0.1669, 0], ["P", "4i", 0.4448, 0, 0.8351], ["S", "4i", 0.2305, 0, 0.2293], ["S", "8j", 0.2492, 0.3271, 0.2292]]}}, "notes_on_the_results": {"notes": ["Relaxed NiPS₃: space group C2/m, 10 atoms in the primitive cell, 18.57 Å³ per atom, 3.32 g/cm³", "Neighbours: Ni has 6 S (4 at 2.44 and 2 at 2.45 Å) [NiS₆ octahedron, angles 85 to 96°]. P has 3 S (2 at 2.03 and 1 at 2.04 Å) and 1 P at 2.16 Å. S1 has 1 P at 2.04 Å and 2 Ni at 2.45 Å. S2 has 1 P at 2.03 Å and 2 Ni at 2.44 Å. The shortest Ni–Ni distance is 3.35 Å.", "The strongest bonds, judged by their lengths, form layers, and the shortest contact between those is P–S at 3.75 Å.", "Formation energy: −0.431 eV per atom, from ferromagnetic fcc Ni (space group Fm-3m), black P (space group Cmce; measured enthalpies usually start from red P or else from white P, which lies higher) and orthorhombic S₈ (space group Fddd).", "Magnetism: antiferromagnetic, with no net moment. Spins are opposed in 1/3 of the Ni–Ni pairs at 3.35 Å. The spins form (010) layers 1.7 to 3.3 Å apart, two up and two down. The moments within atomic spheres, whose radii are about 0.4 of each atom's shortest bond and so grow with it, are Ni ±1.39, S2 ±0.07 μB.", "This is the lowest state found from 13 collinear starts. On the structure relaxed from parallel spins, rougher runs with fewer k-points give the states these energies in meV per Ni, by the share of Ni–Ni pairs that are opposed: this order (1/3 at 3.36 Å, none at 6.66 Å, none at 7.44 Å and all at 7.46 Å), −55; 1/3 at 3.36 Å, 1/4 at 6.66 Å, all at 7.44 Å and none at 7.46 Å, −54; 1/3 at 3.36 Å, all at 6.66 Å, all at 7.44 Å and none at 7.46 Å, −54; 1/3 at 3.36 Å, 3/4 at 6.66 Å, none at 7.44 Å and all at 7.46 Å, −54; all at 3.36 Å, half at 6.66 Å, none at 7.44 Å and all at 7.46 Å, −47; parallel, 0. With each relaxed and with the full k-points, this state lies 56 meV per Ni below parallel spins. The list leaves out further states, from −47 up.", "Band gap (r²SCAN+D4): 1.55 eV, indirect. The least direct gap is 1.64 eV. That is in the zone of the magnetic cell, which is twice as large as the crystal's primitive cell and folds its bands."]}, "run_times": {"this_calculation": ["r²SCAN+D4 single point, 8 runs (10 atoms): from 6 s (63 k-points, light settings) to 12 s (63 k-points, spin-polarised, light settings) on 4 vCPUs (AMD EPYC), summing to 79 s.", "r²SCAN+D4 single point, 11 runs (spin-polarised): from 5 s (20 atoms, 42 k-points, light settings) to 12 s (20 atoms, 40 k-points, light settings) on 16 vCPUs, summing to 81 s.", "r²SCAN+D4 relaxation, 5 runs (spin-polarised): from 9 s (10 atoms, 192 k-points, 2 steps) to 23 s (10 atoms, 48 k-points, 8 steps) on 16 vCPUs, summing to 76 s.", "r²SCAN+D4 single point with band energies, 3 runs (20 atoms, 96 k-points, spin-polarised): from 21 s (bands at 30 k-points) to 30 s (bands at 77 k-points) on 16 vCPUs (Intel Xeon), summing to 76 s.", "Together these used 67 vCPU-minutes."]}}